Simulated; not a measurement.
{"formula": "Cu5Sc5O13", "space_group": "P1", "property": "magnetic ordering temperature, exchange couplings and magnons", "method": {"name": "r²SCAN fit to collinear orders' energies, with a classical Monte Carlo", "program": "The DFT code and UppASD 6.0.2", "known_error": "Our tests had too few crystals with such spins to give its error."}, "notes": ["These values belong to the calculated collinear order, which may well not be the real one, and another order would have others.", "The couplings are from the energies of collinear orders, with the relaxed crystal held. 47 runs were made, in cells of up to 46 atoms. The k-meshes have 36 to 75 points.", "The Curie–Weiss temperature is much rougher than an ordering temperature, and can have the wrong sign where couplings compete.", "An element's sites are numbered as they come in the structure.", "The remaining notes are on the crystal's structure and ground state.", "r²SCAN can choose the wrong magnetic order, or give one to a crystal that really has none."], "caution": "Some of these results are doubtful; see the notes after them.", "values": {"curie_temperature_K": null}, "structure": {"cell": {"a": 5.748, "b": 5.948, "c": 8.702, "alpha": 71.32, "beta": 70.71, "gamma": 81.2}, "sites": [["Cu", "1a", 0, 0, 0], ["Cu", "1a", 0.16, 1.0007, 0.6283], ["Cu", "1a", 0.3537, 0.0085, 0.2411], ["Cu", "1a", 0.5577, 1, 0.8449], ["Cu", "1a", 0.7501, 0.0157, 0.4428], ["Sc", "1a", 0.0619, 0.5141, 0.3305], ["Sc", "1a", 0.2613, 0.4582, 0.9442], ["Sc", "1a", 0.4607, 0.5545, 0.524], ["Sc", "1a", 0.6643, 0.5118, 0.1282], ["Sc", "1a", 0.8616, 0.4602, 0.7379], ["O", "1a", 0.1625, 0.67, 0.7115], ["O", "1a", 0.1643, 0.3328, 0.5536], ["O", "1a", 0.2903, 0.0557, 0.0381], ["O", "1a", 0.3415, 0.3321, 0.1846], ["O", "1a", 0.3866, 0.6872, 0.2847], ["O", "1a", 0.4232, 0.9568, 0.446], ["O", "1a", 0.5272, 0.3358, 0.7482], ["O", "1a", 0.5726, 0.6648, 0.8963], ["O", "1a", 0.7424, 0.3426, 0.3713], ["O", "1a", 0.813, 0.6899, 0.4996], ["O", "1a", 0.8956, 0.0486, 0.8035], ["O", "1a", 0.9147, 0.3235, 0.979], ["O", "1a", 0.9911, 0.6703, 0.0928]], "relaxed_in": "r²SCAN", "starting_structure": "a calculated one from the Materials Project"}, "ground_state": {"method": "r²SCAN", "program": "dft", "energy_above_hull_meV_per_atom": 59, "magnetic_order": "ferrimagnetic"}, "notes_on_the_results": {"notes": ["The fit is too poor for any of the figures below to be given as a value. Such a misfit comes from couplings of more than two spins, from orbitals that are filled differently in different orders, or from longer couplings than could be fitted.", "They are fitted to E = −Σ J e·e over pairs of unit vectors, so a positive J favours parallel spins. There are 8 couplings, out to 5.9 Å, which take in those of longer bonds. Of the couplings, 5 are too small to tell from none, and taken as none. The fit has no separate term for 4 bonds within that reach. The fit misses the energies by 1.4 meV per spin, where those energies span 23 meV per spin. The spins are Cu1 0.8, Cu4 0.8 and Cu5 0.5 μB, as their shares of the net moment when all are parallel.", "The chief couplings in meV, each with the first atom's number of such neighbours and how their spins lie: Cu1–Cu4 −10.9 (1 at 3.25 Å, opposed); Cu1–Cu5 +3.4 (1 at 5.30 Å, opposed); Cu4–Cu5 +15.6 (1 at 5.70 Å, parallel).", "All of one atom's couplings add up to: Cu1 +7.52, Cu4 +26.5, Cu5 +12.2 meV. In such a sum each counts as positive where it favours this order. In the model, parallel spins lie 5.0 meV per spin above this order, with the structure held.", "Cooled in UppASD, the model ends in a spiral or canted state, 2.2 meV per spin below this order. That gain is 22.5% of the cooled state's energy. In that state the Cu1–Cu5 pairs at 5.30 Å that are opposed in this order have a mean cosine of +1.00. The gain is under twice what the fit misses its own energies by, so it doesn't show which state is really lower.", "In a classical Monte Carlo (UppASD) the cooled state orders at 1.6 K, against 80 K in mean field. That state isn't the collinear order that was calculated. Its couplings of over a twentieth of the strongest join the spins only into chains. The Monte Carlo's figure then rests on what little holds the order together, and on the shape of the sample that was simulated, so it isn't given as a value. Whether and where the real crystal orders would also depend on quantum fluctuations and on the anisotropy, which is left out. The Curie–Weiss temperature is +1.3 K. In a ferrimagnet the Curie–Weiss temperature describes only the susceptibility far above the transition, and says little about the transition itself.", "With the same couplings, quantum spins that all had one S would have mean-field and Curie–Weiss temperatures (S + 1)/S times as large as these classical ones. But the model's moments differ in size, and if the real spins do too, no such factor holds.", "The remaining notes are on the crystal's structure and ground state.", "Without a U, the gap in r²SCAN of a compound with moments on an open d shell can be several times too narrow."]}, "run_times": {"this_property": ["r²SCAN single point, 47 runs (spin-polarised): from 27 s (23 atoms, 75 k-points) to 89 s (46 atoms, 48 k-points) on 16 vCPUs (AMD EPYC), summing to 54 min.", "UppASD, classical Heisenberg Monte Carlo temperature scan with the model's ground state (3 spins and 3 couplings per cell, supercells of some thousands of spins): 1.7 min on 16 vCPUs (AMD EPYC).", "Together these used 15 vCPU-hours."]}}